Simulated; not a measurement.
{"formula": "La5CuPb3", "space_group": "P6_3/mcm", "property": "Bader charges", "method": {"name": "r²SCAN, with Bader's analysis of the density", "program": "our DFT code", "known_error": "In our tests on over 100 crystals, our DFT code's and VASP's mean charges of an element differed by 0.01 e in the median, and by about 0.3 e at most, in perchlorates, where our DFT code's match a calculation with all the electrons."}, "notes": ["Sites are numbered by element in the order of the structure's list, and are given only where an element's atoms differ by 0.05 e or more.", "A Bader charge is not an oxidation state: in a salt it's usually smaller, and in an alloy it also counts how the atoms share the space.", "Our own script averages the atoms' charges, and gives any maximum of the density on a bond between two like atoms of a non-metal or metalloid to those atoms.", "Electrons between the atoms, as in an electride, count as an atom's unless the density has a maximum there.", "The values leave out spin–orbit coupling.", "The remaining notes are on the crystal's structure and ground state.", "r²SCAN can give a metal moments that are too large, or that the real one lacks, and can choose the wrong order."], "structure": {"cell": {"a": 9.749, "c": 7.054}, "sites": [["La", "4d", "1/3", "2/3", 0], ["La", "6g", 0.2571, 0, 0.25], ["Cu", "2b", 0, 0, 0], ["Pb", "6g", 0.6148, 0, 0.25]], "relaxed_in": "r²SCAN", "starting_structure": "a calculated one from the Materials Project"}, "values": {"mean_charges_e": {"La": 1.28, "Cu": -1.0, "Pb": -1.8}, "charges_of_unlike_sites_e": {"La1": 1.15, "La2": 1.36}, "mean_basin_volumes_Å3": {"La": 26.6, "Cu": 25.4, "Pb": 44.0}}, "ground_state": {"method": "r²SCAN", "program": "our DFT code", "energy_above_hull_meV_per_atom": 38, "magnetic_order": "ferromagnetic"}, "run_times": {"this_property": ["Our DFT code, r²SCAN single point with Bader charges (18 atoms, 252 k-points, spin-polarised): 90 s on 16 vCPUs (AMD EPYC)."]}}